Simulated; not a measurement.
{"formula": "Ag2Zn", "space_group": "P-62m", "property": "Bader charges", "method": {"name": "r²SCAN, with Bader's analysis of the density", "program": "our DFT code", "known_error": "In our tests on over 100 crystals, our DFT code's and VASP's mean charges of an element differed by 0.01 e in the median, and by about 0.3 e at most, in perchlorates, where our DFT code's match a calculation with all the electrons."}, "notes": ["A Bader charge is not an oxidation state: in a salt it's usually smaller, and in an alloy it also counts how the atoms share the space.", "Our own script averages the atoms' charges, and gives any maximum of the density on a bond between two like atoms of a non-metal or metalloid to those atoms.", "Electrons between the atoms, as in an electride, count as an atom's unless the density has a maximum there."], "caution": "The crystal's structure or ground state is in some doubt; see the notes after the results.", "structure": {"cell": {"a": 7.497, "c": 2.985}, "sites": [["Ag", "3f", 0.371, 0, 0], ["Ag", "3g", 0.7048, 0, 0.5], ["Zn", "1a", 0, 0, 0], ["Zn", "2d", "1/3", "2/3", 0.5]], "relaxed_in": "r²SCAN", "starting_structure": "a calculated one from the Alexandria database"}, "values": {"mean_charges_e": {"Ag": -0.13, "Zn": 0.27}, "mean_basin_volumes_Å3": {"Ag": 17.5, "Zn": 13.4}}, "ground_state": {"method": "r²SCAN", "program": "our DFT code", "energy_above_hull_meV_per_atom": 0, "magnetic_order": "none"}, "notes_on_the_results": {"notes": ["The remaining notes are on the crystal's structure and ground state.", "Only estimates put some other structures of this formula higher, so one may still be lower. They rest partly on a stored DFT result in our DFT code's r²SCAN, and partly on structures that a learned potential relaxed, and DFT didn't."]}, "run_times": {"this_property": ["Our DFT code, r²SCAN single point with Bader charges (9 atoms, 833 k-points): 31 s on 4 vCPUs (AMD EPYC)."]}}